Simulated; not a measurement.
{"material": "amorphous Sn₀.₆Al₀.₄O₁.₈ on GaN", "family": "amorphous insulators on GaN and silicon carbide", "design": {"channel": "GaN", "host": "Sn", "guest": "Al", "share": 0.4, "nitrogen": 0}, "what": "one cell of amorphous Sn₀.₆Al₀.₄O₁.₈", "formula": "Al16Sn24O72", "method": "Quenched from the melt with the learned potential PET-MAD, which also gave the vibrations, and relaxed with its cell in r²SCAN (our DFT code). The gap with vibrations is from one snapshot, so its difference from the gap at rest is noisy. A gap is at Γ. It passes over one filled level for every 20 anions, and up to as many empty ones that are spread over fewer than ten atoms. The optical permittivity is from r²SCAN in VASP.", "check_against_measurements": {"summary": "Barriers for holes were compared with 18 photoemission values from three groups, mostly of simple oxides on GaN. A change of insulator within one group's values was 0.63 eV off, against 1.03 eV for predicting no change, but among the metal oxides alone it was hardly better than predicting no change. Barriers for electrons failed the same check (1.6 eV off, no better than no change), and oxynitrides, the interface's own dipole and the other properties are unchecked.", "properties": {"barrier for holes": {"bar": "missed, with an error in a change of 0.63 eV, where 0.5 was allowed and predicting no change gives 1.03", "least_change_taken_as_resolved": "0.65 eV"}}, "failed": {"barrier for electrons": "an error in a change of 1.63 eV, against a bar of 0.50 and 1.60 for predicting no change"}}, "known_limit": "Against 12 measured cases on GaN and SiC, ten of this method's conduction edges were within about 0.8 eV, as often high as low. MgO's was about 3 eV too low, and that of an oxide of Al and Ti 1.5 eV too high. So a change in the barrier for electrons between insulators was no better than predicting none.", "caveats": ["By our own rule, a cell is partly crystallised if its cations' strongest Bragg peak is over half a perfect crystal's. Glassy ones have 0.15 to 0.4 of it, and some lie between.", "The hybrid's gaps of these glasses can miss those of real films by about 2 eV either way. Silica's is 9.9 eV against a measured 8.9 (Afanas'ev and Stesmans, 2000), and MgO's barriers on GaN are 2.3 eV for holes and 0.1 for electrons, against a measured 1.2 and 2.8 (Supardan and colleagues, 2019)."], "quench_ps": 13.8, "partly_crystallised": false, "density_g_cm3": 5.285, "optical_permittivity_zz": 3.657, "gap_ev": {"r2scan": 2.08, "hse06": 3.135, "dielectric_dependent_pbe0": 4.105, "dielectric_dependent_pbe0_with_vibrations": 3.853}, "cations": {"Al": {"anions_around": 4.688, "median_bond_angstrom": 1.821}, "Sn": {"anions_around": 5.625, "median_bond_angstrom": 2.053}}, "largest_force_left_ev_angstrom": 0.033, "structure_from_learned_potential": {"lattice_angstrom": [[11.176, 0.0, 0.0], [0.0, 11.176, 0.0], [0.0, 0.0, 11.176]], "sites_fractional": [["O", 0.7347, 0.3836, 0.6145], ["Al", 0.3612, 0.7853, 0.7838], ["Al", 0.9334, 0.1084, 0.7863], ["Al", 0.5181, 0.6775, 0.6075], ["Sn", 0.0626, 0.6401, 0.8266], ["O", 0.3117, 0.4071, 0.489], ["O", 0.8907, 0.4656, 0.1476], ["O", 0.0971, 0.504, 0.2171], ["Sn", 0.7358, 0.9745, 0.4703], ["O", 0.6784, 0.3451, 0.1656], ["O", 0.272, 0.9222, 0.7096], ["Sn", 0.4799, 0.5583, 0.3061], ["Al", 0.2263, 0.2253, 0.0229], ["O", 0.0024, 0.9973, 0.2543], ["O", 0.1993, 0.2951, 0.3294], ["O", 0.666, 0.6541, 0.5375], ["O", 0.0606, 0.7311, 0.2524], ["O", 0.4901, 0.544, 0.1201], ["O", 0.0716, 0.0481, 0.7412], ["Al", 0.1924, 0.4519, 0.3435], ["Sn", 0.4738, 0.7119, 0.0523], ["Sn", 0.1051, 0.8818, 0.6678], ["Al", 0.1427, 0.3804, 0.8044], ["Al", 0.3058, 0.3713, 0.639], ["O", 0.1431, 0.5523, 0.4543], ["O", 0.9795, 0.797, 0.7667], ["Sn", 0.859, 0.4745, 0.9683], ["O", 0.9384, 0.2382, 0.2438], ["O", 0.2042, 0.7413, 0.8454], ["Al", 0.9604, 0.5957, 0.2353], ["O", 0.2324, 0.0674, 0.3337], ["Sn", 0.3628, 0.2473, 0.4135], ["O", 0.3003, 0.5567, 0.2921], ["O", 0.3404, 0.1146, 0.0331], ["O", 0.3557, 0.6737, 0.6647], ["O", 0.7961, 0.3089, 0.934], ["Sn", 0.2437, 0.7225, 0.2341], ["O", 0.474, 0.3758, 0.3137], ["Sn", 0.239, 0.1233, 0.7308], ["O", 0.4242, 0.74, 0.2212], ["Sn", 0.4582, 0.4805, 0.8238], ["O", 0.7604, 0.3229, 0.3741], ["Sn", 0.34, 0.029, 0.1961], ["Sn", 0.7281, 0.1321, 0.9326], ["O", 0.6527, 0.572, 0.3003], ["O", 0.6811, 0.077, 0.3237], ["O", 0.2427, 0.8827, 0.1429], ["O", 0.175, 0.2891, 0.6701], ["Sn", 0.9868, 0.003, 0.0698], ["Sn", 0.0878, 0.1626, 0.2794], ["O", 0.3435, 0.1576, 0.579], ["O", 0.7973, 0.0258, 0.7957], ["O", 0.7639, 0.8651, 0.6194], ["O", 0.2532, 0.3675, 0.074], ["O", 0.5385, 0.2333, 0.4849], ["Sn", 0.7875, 0.739, 0.0234], ["O", 0.654, 0.8554, 0.3415], ["O", 0.9034, 0.5885, 0.3894], ["O", 0.109, 0.7111, 0.6022], ["O", 0.4336, 0.6536, 0.89], ["O", 0.0816, 0.4739, 0.936], ["O", 0.2278, 0.802, 0.3971], ["O", 0.8534, 0.0997, 0.5139], ["O", 0.2226, 0.6578, 0.0629], ["O", 0.4396, 0.6488, 0.464], ["O", 0.6507, 0.2193, 0.7826], ["O", 0.445, 0.1517, 0.2814], ["Al", 0.8386, 0.7632, 0.7099], ["Sn", 0.7515, 0.6977, 0.3706], ["Sn", 0.6581, 0.9577, 0.1792], ["O", 0.5127, 0.8107, 0.7098], ["O", 0.4864, 0.9672, 0.1165], ["O", 0.5686, 0.5575, 0.7047], ["O", 0.4051, 0.1037, 0.8038], ["O", 0.8392, 0.6961, 0.1943], ["O", 0.0729, 0.8847, 0.9791], ["Al", 0.4381, 0.0183, 0.9477], ["Sn", 0.6066, 0.2471, 0.3112], ["Sn", 0.6498, 0.9196, 0.7516], ["Sn", 0.0385, 0.8642, 0.372], ["O", 0.7919, 0.4859, 0.7988], ["O", 0.6046, 0.027, 0.6073], ["O", 0.3664, 0.868, 0.9345], ["O", 0.5897, 0.0012, 0.9006], ["O", 0.0547, 0.4984, 0.717], ["O", 0.2817, 0.4639, 0.7752], ["O", 0.9856, 0.3739, 0.4937], ["O", 0.9337, 0.6446, 0.9573], ["O", 0.1746, 0.2355, 0.8768], ["O", 0.8662, 0.8385, 0.4164], ["Al", 0.8288, 0.3458, 0.2304], ["Al", 0.7201, 0.5395, 0.6517], ["Al", 0.6065, 0.4513, 0.0685], ["Sn", 0.8478, 0.273, 0.5273], ["O", 0.7089, 0.5646, 0.0154], ["O", 0.5395, 0.3874, 0.9434], ["O", 0.823, 0.9149, 0.0796], ["O", 0.4484, 0.3401, 0.6986], ["O", 0.7444, 0.7752, 0.8389], ["O", 0.0677, 0.9588, 0.5147], ["Al", 0.7675, 0.3305, 0.7703], ["Al", 0.2129, 0.8179, 0.9917], ["O", 0.862, 0.6254, 0.6382], ["O", 0.8959, 0.2458, 0.7165], ["Al", 0.1719, 0.4972, 0.0746], ["Sn", 0.265, 0.6701, 0.5144], ["Sn", 0.5175, 0.1777, 0.6598], ["Sn", 0.9921, 0.5429, 0.5464], ["O", 0.9246, 0.1179, 0.9489], ["O", 0.6864, 0.1177, 0.0997], ["O", 0.123, 0.1338, 0.1052], ["O", 0.6275, 0.7961, 0.0777]]}, "structure_after_r2scan": {"lattice_angstrom": [[11.404, -0.034, -0.207], [-0.034, 11.016, 0.16], [-0.207, 0.16, 11.092]], "sites_fractional": [["O", 0.7323, 0.3821, 0.6117], ["Al", 0.3624, 0.7872, 0.7822], ["Al", 0.9342, 0.105, 0.7881], ["Al", 0.5158, 0.6831, 0.6038], ["Sn", 0.0625, 0.6401, 0.8483], ["O", 0.3171, 0.4046, 0.4789], ["O", 0.8874, 0.4568, 0.1514], ["O", 0.0959, 0.5001, 0.2188], ["Sn", 0.7368, 0.974, 0.4707], ["O", 0.6757, 0.3425, 0.1677], ["O", 0.2681, 0.9306, 0.7085], ["Sn", 0.4744, 0.5645, 0.3074], ["Al", 0.2266, 0.2249, 0.0263], ["O", 0.016, 0.9846, 0.2546], ["O", 0.1909, 0.2916, 0.3375], ["O", 0.66, 0.6559, 0.5331], ["O", 0.0617, 0.7261, 0.2586], ["O", 0.482, 0.5484, 0.1199], ["O", 0.0704, 0.0491, 0.7441], ["Al", 0.1945, 0.45, 0.3519], ["Sn", 0.4715, 0.7196, 0.0502], ["Sn", 0.1031, 0.8866, 0.6651], ["Al", 0.1536, 0.3892, 0.7994], ["Al", 0.3118, 0.3632, 0.6306], ["O", 0.1461, 0.544, 0.4664], ["O", 0.9827, 0.7886, 0.7582], ["Sn", 0.8366, 0.4714, 0.9746], ["O", 0.9373, 0.2255, 0.2583], ["O", 0.2021, 0.7475, 0.8371], ["Al", 0.9613, 0.59, 0.2362], ["O", 0.2492, 0.0731, 0.3318], ["Sn", 0.3598, 0.2405, 0.4048], ["O", 0.2948, 0.5607, 0.292], ["O", 0.3378, 0.1123, 0.0285], ["O", 0.3498, 0.6844, 0.6597], ["O", 0.7993, 0.302, 0.9351], ["Sn", 0.2398, 0.7292, 0.2306], ["O", 0.4728, 0.3807, 0.3097], ["Sn", 0.2382, 0.1264, 0.7325], ["O", 0.4197, 0.7451, 0.2179], ["Sn", 0.4601, 0.4817, 0.8209], ["O", 0.7613, 0.3197, 0.3763], ["Sn", 0.3474, 0.0285, 0.1943], ["Sn", 0.7351, 0.1232, 0.9321], ["O", 0.6448, 0.577, 0.2972], ["O", 0.6771, 0.0796, 0.3261], ["O", 0.2439, 0.8898, 0.1345], ["O", 0.1761, 0.2939, 0.6661], ["Sn", 0.9933, 0.9927, 0.0707], ["Sn", 0.0906, 0.1535, 0.2826], ["O", 0.3396, 0.1691, 0.5813], ["O", 0.7992, 0.0207, 0.7968], ["O", 0.7594, 0.8619, 0.6199], ["O", 0.2569, 0.362, 0.0897], ["O", 0.5321, 0.2314, 0.4844], ["Sn", 0.7846, 0.7395, 0.0251], ["O", 0.6574, 0.8538, 0.3381], ["O", 0.9044, 0.5867, 0.3897], ["O", 0.0919, 0.7331, 0.5597], ["O", 0.4321, 0.6558, 0.8867], ["O", 0.1069, 0.4789, 0.9363], ["O", 0.2354, 0.8117, 0.3904], ["O", 0.8502, 0.0964, 0.5282], ["O", 0.2198, 0.6612, 0.0611], ["O", 0.4347, 0.6511, 0.4637], ["O", 0.6524, 0.2166, 0.7838], ["O", 0.449, 0.1564, 0.2735], ["Al", 0.8389, 0.7575, 0.7095], ["Sn", 0.7534, 0.6944, 0.3694], ["Sn", 0.6605, 0.9581, 0.1793], ["O", 0.5116, 0.8129, 0.7082], ["O", 0.4907, 0.9713, 0.1146], ["O", 0.5663, 0.5608, 0.7025], ["O", 0.4064, 0.105, 0.8039], ["O", 0.8399, 0.6918, 0.1949], ["O", 0.0711, 0.8742, 0.976], ["Al", 0.4433, 0.0219, 0.9481], ["Sn", 0.6028, 0.2528, 0.3174], ["Sn", 0.6512, 0.9172, 0.7515], ["Sn", 0.0396, 0.8511, 0.3866], ["O", 0.779, 0.4859, 0.8005], ["O", 0.6037, 0.0285, 0.6072], ["O", 0.3693, 0.8678, 0.9342], ["O", 0.5915, 0.9973, 0.8996], ["O", 0.0608, 0.513, 0.7203], ["O", 0.2906, 0.464, 0.7628], ["O", 0.9838, 0.3751, 0.5042], ["O", 0.9272, 0.6339, 0.9633], ["O", 0.1814, 0.2409, 0.876], ["O", 0.8669, 0.8379, 0.4196], ["Al", 0.8276, 0.3319, 0.2327], ["Al", 0.7134, 0.5389, 0.6471], ["Al", 0.5957, 0.4537, 0.0778], ["Sn", 0.8492, 0.2729, 0.5324], ["O", 0.6979, 0.5663, 0.0196], ["O", 0.5359, 0.3873, 0.949], ["O", 0.8266, 0.9141, 0.0769], ["O", 0.4541, 0.3414, 0.697], ["O", 0.7494, 0.7712, 0.8392], ["O", 0.0738, 0.9744, 0.5081], ["Al", 0.7664, 0.3282, 0.7691], ["Al", 0.2156, 0.8217, 0.9848], ["O", 0.8561, 0.6211, 0.6341], ["O", 0.8939, 0.2468, 0.7212], ["Al", 0.179, 0.4944, 0.0836], ["Sn", 0.2621, 0.6736, 0.5081], ["Sn", 0.5171, 0.177, 0.6615], ["Sn", 0.9921, 0.547, 0.5499], ["O", 0.9296, 0.1129, 0.9498], ["O", 0.6953, 0.1164, 0.0989], ["O", 0.1225, 0.1333, 0.1065], ["O", 0.6278, 0.7976, 0.0759]]}, "run_times": ["r²SCAN and HSE06 on the channel's crystal in our DFT code (4 atoms): 11 s on 16 vCPUs (Intel Xeon).", "melt, quench and vibrations of the glass with PET-MAD, 6 runs (112 atoms): 1,920 to 2,768 s each on 4 vCPUs (AMD EPYC).", "r²SCAN relaxation of the glass in our DFT code, 6 runs (112 atoms): 139 to 294 s each on 16 vCPUs (AMD EPYC, Intel Xeon).", "levels of the glass in our DFT code, once with HSE06 and twice with dielectric-dependent PBE0, 6 runs (112 atoms): 239 to 422 s each on 16 vCPUs (AMD EPYC, Intel Xeon).", "melt and quench of the insulator on the channel with PET-MAD, 10 runs (303 atoms): 1,075 to 1,761 s each on 16 vCPUs (AMD EPYC).", "r²SCAN relaxation of the stack in our DFT code, 10 runs (393 atoms): 393 to 1,209 s each on 16 vCPUs (Intel Xeon)."]}